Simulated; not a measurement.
{"property": "adsorption energy", "adsorbate": "ZrCl4", "adsorbate_name": "zirconium tetrachloride", "adsorbate_formula": "Cl4Zr", "surface": "bare Ru(10-10)", "series": ["Adsorption of the compounds MCl4 on bare Ru(10-10), changing the central atom M"], "definition": "The energy of the slab with one adsorbate, less those of the relaxed clean slab and the free adsorbate, so that a negative one means binding. It has no zero-point, thermal or spin–orbit term.", "method": "Plane-wave PAW DFT in our DFT code, with a dipole correction and Gaussian smearing of 0.2 eV, extrapolated to none. r²SCAN+rVV10 relaxed the slabs at a cutoff of 570 eV with a Γ-centred 3×3 mesh. rev-vdW-DF2 and vdW-DF2 each relaxed the lowest structure and its references again, with no search of its own (so a looser form may be lower in it) and with the slab scaled to its own lattice, at 510 eV (570 for vdW-DF2). VASP 6.6.1 repeated the main single points at 600 eV, from two starts of the spins and with a free moment. Its slabs had real-space projectors, and each of their starts began with a rough run in RPBE. In at least one of VASP's single points the second start didn't finish, so the first was taken. The free adsorbate is in a box, at Γ with 0.01 eV of smearing. Our DFT code's cutoffs are the middle of a smooth edge, and its single points have its search for lower electronic states. The slab's runs have no spin, though r²SCAN+rVV10 would lower the clean one's free energy at this smearing by 0.22 eV by making it magnetic, which is probably an artefact.", "slab": "The slab was cut from the bulk crystal, with 8 atomic layers. The lowest 4 are held at the bulk's places. Its cell has 64 Ru, and one adsorbate on one side, which is 1.09 per nm².", "search": "The learned potential PET-MAD with D3 and another learned potential proposed poses from 208 starts and 48 further moves. DFT took a few steps in 10 trials, and went on to relax 4. The search was for the whole molecule, and didn't look for its reactions, whose products may lie much lower. Starts were put in contact, so a barrier may lie between the gas and a structure here.", "known_errors": "Against 16 measured energies of NH₃ and small organic molecules on Cu, Ag, Au and Pt, r²SCAN+rVV10 failed our check. It missed them by 0.22 eV on average (31% of their mean), always binding too strongly, and changes between like cases by 0.22 eV (42%). The other methods' errors in the energies were 11% in rev-vdW-DF2, 34% in vdW-DF2 and 55% in RPBE (4 cases). None of those adsorbates had Cl or Zr. Against the RPA on its own structures, on Cu, Ru, Mo and TiN, r²SCAN+rVV10 bound molecules more strongly by 0.42 eV on average (44%, in 38 cases), and atoms and radicals by 0.45 eV (12%, in 17). rev-vdW-DF2 did so by 21% and 13%. In 70 random cases, two searches that were at least as thorough as this one differed by over 0.05 eV in five (by up to 1.2 eV, or about 50%), and in a sixth only one of them found a minimum with the molecule whole. So a lower structure is missed in a few per cent or more. In 25 cases, 1.3 to 2 times the area moved the energy by 0.02 eV on average (1%), and 0.19 at most. On ten metallic faces two more held layers moved CO's and O's energies by 0.06 eV on average (2%), and by 0.13 at most.", "adsorption_energy_eV": {"r²SCAN+rVV10": -4.73, "rev-vdW-DF2": -4.19, "vdW-DF2": -2.62, "r²SCAN+rVV10 in VASP": -4.72}, "agreement": "The 3 functionals agree on the sign. They span 2.11 eV, or 45% of r²SCAN+rVV10's value.", "log10_of_the_desorption_rate_per_s": {"about": "Only an estimate, which takes the binding energy for the barrier. Its prefactor of 1e16 per second is assumed, and could be off by two or three powers of ten. Each 0.1 eV of error in the energy is about another, and r²SCAN+rVV10 mostly binds too strongly, so the true rate is probably higher, and may lie outside the range. A reaction may come first.", "150 °C": {"r²SCAN+rVV10": -40, "range_over_the_functionals": [-40, -15]}, "300 °C": {"r²SCAN+rVV10": -26, "range_over_the_functionals": [-26, -7]}}, "in_r²SCAN+rVV10": {"geometry": {"about": "A bond here is a distance within 0.4 Å of the sum of two covalent radii, or 0.3 Å with H.", "binding": "Its Zr is bonded to 5 Ru of the surface; 4 of its Cl are each bonded to 1 Ru of the surface.", "bonds_to_the_surface": {"adsorbate Zr (which had bonds to 4 Cl) to surface Ru": {"ang": [2.57, 3.07, 3.07, 3.09, 3.09], "bond_index_ICOBI": [0.82, 0.22, 0.22, 0.21, 0.21]}, "adsorbate Cl (which had bonds to 1 Zr) to surface Ru": {"ang": [2.42, 2.42, 2.42, 2.42], "bond_index_ICOBI": [0.31, 0.31, 0.31, 0.31]}}, "height_of_its_lowest_Zr_over_the_outermost_Ru_ang": 1.79, "its_most_changed_bonds_free_and_adsorbed_ang": {"Zr–Cl": [[2.323, 2.553], [2.324, 2.553], [2.323, 2.55], [2.323, 2.55]]}, "largest_move_in_the_slab_but_for_H_ang": {"Ru": 0.08}, "shortest_distance_to_its_periodic_images_ang": 5.34}, "parts_of_the_energy_eV": {"straining_the_slab": 0.22, "straining_the_adsorbate": 3.14, "between_its_periodic_images_without_the_slab": 0.03, "joining_the_two_in_those_shapes": -8.12}, "rVV10's_term_within_the_whole_eV": -0.86, "bader_charges_e": {"net_on_the_adsorbate's_atoms": -0.4, "at_its_closest_bonds_before_and_after": {"adsorbate Zr (which had bonds to 4 Cl)": [2.35, 1.98], "adsorbate Cl (which had bonds to 1 Zr)": [-0.59, -0.59], "surface Ru": [-0.02, -0.23]}}, "dipole_of_the_free_adsorbate_debye": 0.01, "work_function_clean_and_covered_eV": [4.83, 4.93], "d_band_centre_of_the_clean_site_from_the_fermi_level_eV": {"Ru": -1.82}, "vibrations": {"about": "Harmonic and unscaled. The slab is fixed but for atoms bonded to the adsorbate (unless 6.5 or more times as heavy as their partner), so some modes are partly the slab's. The zero-point change is with all of it fixed. The adsorbed list has only modes with over 12% of their kinetic energy on the adsorbate. Modes against the surface are rough, and those under 100 cm⁻¹ aren't listed.", "free_per_cm": [425, 423, 422, 373, 105, 104, 104], "adsorbed_per_cm": [290, 288, 288, 271, 245, 228, 226, 218, 213, 210, 188, 164, 145, 143, 131, 127, 126, 122, 116, 109], "change_of_zero_point_energy_on_adsorption_eV": 0.02}, "other_relaxed_structures": [{"binding": "Its Zr is bonded to 4 Ru of the surface; 2 of its Cl are each bonded to 1 Ru of the surface; 2 of its Cl are each bonded to 2 Ru of the surface.", "closest_bonds": ["adsorbate Zr (which had bonds to 4 Cl) to surface Ru, 2.77 Å", "adsorbate Zr (which had bonds to 4 Cl) to surface Ru, 2.78 Å"], "energy_from_the_same_zero_eV": -4.61}], "structure": {"about": "In Å, from the slab's nearest atom, with z along the outward normal.", "cell_ang": [[10.788, 0.0, 0.0], [-5.394, 8.504, 0.0], [0.0, 0.0, 29.0]], "adsorbate": ["Zr 1.40 2.13 1.75", "Cl -0.35 3.89 2.36", "Cl 3.13 3.90 2.36", "Cl 3.13 0.37 2.36", "Cl -0.35 0.38 2.36"], "nearest_atoms_of_the_slab": ["Ru 0.00 0.00 0.00", "Ru 0.00 4.26 0.00", "Ru 2.75 4.26 0.00", "Ru 2.75 0.00 0.00", "Ru 1.37 2.13 -0.82", "Ru 5.43 4.26 -0.08", "Ru 5.43 0.00 -0.08", "Ru -2.67 0.00 -0.08", "Ru -2.67 4.26 -0.08", "Ru 4.09 2.13 -0.77", "Ru -1.33 2.13 -0.77"]}}, "as_the_other_functionals_relaxed_it": {"rev-vdW-DF2": {"lattice_longer_by_percent": 0.5, "bond_from_its_Zr_to_Ru_ang": 2.58}, "vdW-DF2": {"lattice_longer_by_percent": 3.6, "bond_from_its_Zr_to_Ru_ang": 2.65}}, "orbital_levels_from_the_vacuum_eV": {"about": "An empty level within 1.2 eV of the vacuum is left out.", "r²SCAN+rVV10": {"free_adsorbate": {"highest_filled": -8.67, "lowest_empty": -3.37}}}, "runs_below": "They are those on the slab with its adsorbate, and any that ran out of memory. The references' had like inputs, and are left out with their warnings. The first steps were stopped after six on purpose, which our DFT code can call a failure.", "run_times": ["relaxations with a learned potential, and not DFT (69 atoms): 25 s on one shared H100.", "search for poses with the learned potential PET-MAD-S 1.6.0 and D3 (69 atoms): 785 s on 16 vCPUs (AMD EPYC).", "r²SCAN+rVV10 first steps from several poses in our DFT code, 3 runs (69 atoms): 1,309 to 2,571 s each on 8 vCPUs (Intel Xeon).", "r²SCAN+rVV10 relaxation in our DFT code, 2 runs (69 atoms): 347 to 665 s each on 8 vCPUs (AMD EPYC).", "r²SCAN+rVV10 forces at displaced structures, for vibrations, in our DFT code (69 atoms): 19,050 s on 8 vCPUs (Intel Xeon).", "run in our DFT code that needed more memory: 783 s on 8 vCPUs (Intel Xeon).", "r²SCAN+rVV10 single point in our DFT code (69 atoms): 653 s on 16 vCPUs (Intel Xeon).", "r²SCAN+rVV10 single point in our DFT code (69 atoms): 789 s on 8 vCPUs (Intel Xeon).", "rev-vdW-DF2 relaxation in our DFT code (69 atoms): 426 s on 8 vCPUs (Intel Xeon).", "rev-vdW-DF2 single point in our DFT code (69 atoms): 181 s on 8 vCPUs (Intel Xeon).", "vdW-DF2 relaxation in our DFT code (69 atoms): 627 s on 8 vCPUs (Intel Xeon).", "vdW-DF2 single point in our DFT code (69 atoms): 218 s on 8 vCPUs (Intel Xeon)."]}